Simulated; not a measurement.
{"formula": "FeGa2Se2S2", "space_group": "C2", "property": "effective masses", "method": {"name": "r²SCAN without spin–orbit coupling or phonons, as the bare bands' conductivity masses, averaged over each edge's carriers at 300 K", "program": "The DFT code and BoltzTraP2 26.3.1", "known_error": "We have no test on magnets or on bands as narrow as its holes', whose masses depend strongly on the functional, and whose real carriers often hop as small polarons."}, "notes": ["A carrier's mass is the harmonic mean over directions.", "The distance to the next band is the least at one k-point, among the states within 0.1 eV of the edge.", "The masses are averaged over magnetic domains.", "The moments are held in their order, which a real crystal may have lost at 300 K. Another order, even of nearly the same energy, can halve or double a heavy mass.", "The remaining notes are on the crystal's structure and ground state.", "r²SCAN can choose the wrong magnetic order, or give one to a crystal that really has none."], "caution": "Some of these results are doubtful; see the notes after them.", "values": {"electron_mass_mₑ": 2.8, "electron_masses_by_direction_mₑ": {"along b": 1.9, "at 4° from c": 2.9, "at 4° from the normal to the bc plane": 5.9}, "electron_density_of_states_mass_mₑ": 3.2, "effective_density_of_conduction_states_at_300_K_per_cm3": 1.4e+20, "distance_to_the_next_conduction_band_of_its_spin_eV": 0.48, "hole_mass_mₑ": 5.6, "hole_masses_by_direction_mₑ": {"at 2° from c": 2.1, "at 2° from the normal to the bc plane": 30, "along b": 43}, "hole_density_of_states_mass_mₑ": 7.7, "effective_density_of_valence_states_at_300_K_per_cm3": 5.3e+20, "distance_to_the_next_valence_band_of_its_spin_eV": 0.87}, "structure": {"cell": {"a": 7.714, "b": 10.479, "c": 5.458, "beta": 133.68}, "sites": [["Fe", "2a", 0, 0, 0], ["Ga", "2a", 0, 0.492, 0], ["Ga", "2b", 0, 0.7375, 0.5], ["Se", "4c", 0.2355, 0.359, 0.4987], ["S", "4c", 0.2394, 0.6184, 0.9896]], "relaxed_in": "r²SCAN", "starting_structure": "a calculated one from the Open Quantum Materials Database"}, "ground_state": {"method": "r²SCAN", "program": "dft", "energy_above_hull_meV_per_atom": 18, "magnetic_order": "antiferromagnetic"}, "notes_on_the_results": {"notes": ["The gap of these bands, 0.65 eV, is well under HSE06's, 2.71, but HSE06 can overstate the gaps of such compounds, so either may be the nearer.", "The magnetic cell is twice as large as the crystal's primitive cell. That folds the bands, so the next band can be the same one, brought from another wavevector.", "The remaining notes are on the crystal's structure and ground state.", "Without a U, the gap in r²SCAN of a compound with moments on an open d shell can be several times too narrow."]}, "run_times": {"this_property": ["r²SCAN single point with band energies, 5 runs (14 atoms, 128 k-points, spin-polarised): from 35 s (bands at 20 k-points) to 2.3 min (bands at 320 k-points) on 16 vCPUs (AMD EPYC), summing to 7.6 min.", "BoltzTraP2, band interpolation and Boltzmann transport (14 atoms, 6 bands, 371 irreducible k-points): 7 s on 4 vCPUs (Intel Xeon).", "Together these used 2.0 vCPU-hours."]}}